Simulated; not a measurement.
{"material": "amorphous Si₇₀N₁₈B₁₂ at 2.525 g/cm³", "family": "covalent amorphous films", "design": {"base": "Si", "second": "N", "second_percent": 18, "third": "B", "third_percent": 12, "fourth": null, "fourth_percent": 0, "packing": 101}, "nominal_atomic_percent": {"B": 12.0, "N": 18.0, "Si": 70.0}, "method": "One cell of this glass, which learned potentials quenched from the melt and DFT then relaxed. One cell's values scatter about the glass's. Springs hindered gas molecules from forming while it was hot, and where there is Si they also hinder any O from bonding to C or H. The density is an input. So fast a quench leaves far more dangling bonds than a real film has, and the composition may really crystallise or unmix. VASP then calculated the cells in r²SCAN+rVV10 at one k-point, without spin. A cell counts as relaxed if no force is over 0.15 eV/Å. A learned potential proposes how the ions follow a strain or a field, and directions in which it slides are pinned. That can leave one cell's modulus a fifth too high. The moduli are Voigt's averages, an upper bound. Neighbours are counted within 0.4 Å of the sum of their covalent radii but not across four-membered rings, and their means are over the atoms other than hydrogen. The mean bond length averages each kind of bond's median, and leaves out bonds to hydrogen. The formation energy is from the elements' crystals and molecules, whose runs had their own cutoff and k-meshes, with no correction. The electrons' responses are plain r²SCAN's. The spectrum is of independent electrons on a finer mesh, with the empty bands raised by HSE06's shift. The index is at 633 nm, from ε∞ in a finite field, with that spectrum's dispersion. A defect's absorption can pull a cell's index below √ε∞.", "check_against_measurements": {"summary": "Against measurements on deposited films, at their measured densities, this method's mean error, and its root-mean-square error in a change, were: Young's modulus 15% high and 31% (9 cases, and 4 with no value); index 31% high and 76% (10 cases, and 7 with no value); dielectric constant κ 4% low and 23% (13 cases, and 1 with no value). Over amorphous materials of all sorts, they were 1% high and 2% for 50 bond lengths, and 1% high and 13% for 53 coordination numbers. The index did no better than predicting no change. No formation energy or thermal conductivity was compared.", "properties": {"Young's modulus": {"bar": "missed, with an error in a change of 31%, against a bar of 22% and 143% for predicting no change", "least_change_taken_as_resolved": "37%"}, "dielectric constant κ": {"bar": "missed, with an error in a change of 23%, against a bar of 15% and 40% for predicting no change", "least_change_taken_as_resolved": "27%"}, "mean bond length": {"bar": "missed, with an error in a change of 2.7% among films, against a bar of 2% and 22% for predicting no change", "least_change_taken_as_resolved": "4%"}, "mean coordination number": {"bar": "missed, with an error in a change of 13% (15% among films), against a bar of 10% and 69% for predicting no change", "least_change_taken_as_resolved": "17%"}}, "failed": {"refractive index": "an error in a change of 76%, against a bar of 3.5% and 18% for predicting no change"}}, "atoms_in_the_cell": {"B": 12, "N": 18, "Si": 70}, "density_g_per_cm3": 2.525, "youngs_modulus_gpa": 122.392, "mean_coordination": 3.76, "mean_bond_length_angstrom": 2.124, "formation_energy_ev_per_atom": -0.053, "pressure_gpa": 2.644, "bulk_modulus_gpa": 91.337, "shear_modulus_gpa": 47.934, "hse06_gap_between_levels_at_gamma_ev": 0.335, "failures": ["It gave no response to a field. Its gap in r²SCAN is under 0.25 eV, which is too narrow for a finite field."], "structure_from_the_learned_potential": {"cubic_cell_side_angstrom": 11.558, "positions_angstrom": {"B": [[0.135, 8.927, 10.094], [11.55, 1.696, 1.377], [0.082, 11.246, 11.254], [8.834, 10.595, 0.123], [8.173, 1.82, 7.683], [10.341, 5.069, 10.252], [8.215, 8.238, 0.694], [10.917, 7.073, 0.016], [0.921, 1.686, 7.498], [9.849, 3.577, 10.601], [8.436, 1.534, 11.469], [1.205, 7.213, 3.676]], "N": [[9.508, 1.555, 8.18], [0.008, 7.52, 10.324], [7.131, 2.248, 8.618], [7.76, 1.593, 1.21], [11.271, 0.487, 10.08], [0.309, 0.353, 0.921], [8.701, 0.258, 10.83], [11.214, 7.701, 1.262], [9.051, 2.656, 10.941], [8.518, 0.714, 3.816], [10.011, 5.97, 11.418], [8.652, 9.251, 11.161], [9.9, 8.576, 3.464], [7.923, 1.725, 6.272], [10.345, 1.927, 2.098], [9.118, 10.77, 1.529], [9.536, 10.357, 8.733], [0.288, 9.826, 11.209]], "Si": [[9.7, 0.37, 9.408], [6.144, 10.535, 9.348], [6.0, 9.527, 7.145], [3.725, 10.155, 3.483], [2.405, 4.096, 5.135], [5.744, 1.27, 8.877], [8.32, 9.311, 9.449], [8.31, 5.235, 5.127], [8.718, 9.242, 2.347], [8.481, 6.183, 0.681], [0.827, 8.968, 1.098], [3.92, 1.966, 1.884], [1.37, 0.96, 3.957], [6.591, 5.076, 11.043], [10.65, 2.123, 6.962], [3.808, 9.996, 9.275], [9.059, 5.119, 8.652], [10.131, 3.238, 3.332], [4.209, 3.367, 3.878], [6.195, 0.962, 1.599], [5.45, 4.773, 7.522], [4.826, 3.912, 0.629], [5.573, 7.113, 7.645], [3.713, 0.924, 4.243], [1.408, 11.182, 2.064], [9.21, 5.418, 2.911], [4.321, 1.155, 6.813], [9.225, 1.737, 5.059], [0.296, 6.036, 9.387], [4.198, 9.361, 5.62], [2.488, 5.652, 9.959], [3.511, 7.76, 10.173], [3.008, 0.408, 10.413], [3.545, 3.981, 8.691], [0.202, 6.038, 7.025], [0.866, 3.221, 3.71], [1.64, 2.992, 1.516], [5.098, 8.433, 2.619], [2.646, 6.607, 2.352], [7.445, 7.188, 6.215], [10.573, 7.972, 6.884], [3.394, 10.794, 0.871], [6.804, 9.646, 3.629], [6.283, 1.781, 5.613], [3.03, 8.38, 0.783], [7.756, 9.421, 5.668], [1.089, 1.107, 9.327], [4.611, 6.451, 3.683], [1.815, 6.33, 5.4], [6.165, 4.078, 5.298], [10.049, 4.473, 6.64], [5.747, 7.132, 10.179], [6.757, 0.389, 3.814], [3.181, 10.647, 7.161], [0.251, 10.752, 4.99], [8.679, 7.364, 8.167], [0.948, 11.202, 7.133], [5.654, 10.701, 0.234], [9.985, 9.274, 5.045], [5.921, 4.676, 2.933], [10.88, 7.206, 2.923], [6.221, 8.447, 0.568], [11.137, 9.676, 8.312], [2.678, 4.944, 0.654], [1.534, 9.204, 3.763], [7.086, 3.972, 8.98], [3.938, 7.106, 5.883], [9.0, 0.816, 2.18], [4.306, 2.392, 10.298], [2.538, 2.731, 7.019]]}}, "structure_relaxed_by_dft": {"cubic_cell_side_angstrom": 11.558, "positions_angstrom": {"B": [[0.142, 8.915, 10.087], [11.508, 1.711, 1.333], [0.073, 11.246, 11.261], [8.842, 10.597, 0.124], [8.168, 1.847, 7.675], [10.39, 5.035, 10.336], [8.232, 8.251, 0.734], [10.885, 7.073, 0.023], [0.907, 1.704, 7.498], [9.822, 3.561, 10.608], [8.381, 1.535, 11.443], [1.202, 7.201, 3.688]], "N": [[9.485, 1.535, 8.175], [11.553, 7.509, 10.331], [7.132, 2.293, 8.616], [7.716, 1.569, 1.199], [11.257, 0.506, 10.099], [0.292, 0.342, 0.943], [8.672, 0.248, 10.823], [11.186, 7.697, 1.273], [8.961, 2.678, 10.922], [8.491, 0.744, 3.815], [9.979, 5.963, 11.445], [8.69, 9.242, 11.164], [9.918, 8.596, 3.489], [7.904, 1.754, 6.263], [10.308, 1.939, 2.072], [9.124, 10.777, 1.536], [9.575, 10.348, 8.728], [0.266, 9.826, 11.205]], "Si": [[9.685, 0.367, 9.414], [6.191, 10.581, 9.423], [5.946, 9.43, 7.148], [3.716, 10.163, 3.441], [2.403, 4.063, 5.089], [5.741, 1.301, 8.884], [8.382, 9.289, 9.454], [8.368, 5.221, 5.163], [8.732, 9.262, 2.375], [8.466, 6.188, 0.752], [0.818, 8.918, 1.033], [3.796, 1.908, 1.741], [1.375, 0.981, 3.931], [6.598, 5.019, 11.129], [10.629, 2.109, 6.959], [3.868, 9.969, 9.176], [9.115, 5.114, 8.67], [10.127, 3.245, 3.316], [4.165, 3.293, 3.763], [6.155, 0.954, 1.605], [5.484, 4.773, 7.532], [4.762, 3.825, 0.534], [5.598, 7.104, 7.68], [3.729, 0.967, 4.139], [1.418, 11.175, 2.056], [9.228, 5.417, 2.934], [4.366, 1.202, 6.918], [9.213, 1.759, 5.052], [0.293, 6.021, 9.393], [4.172, 9.362, 5.577], [2.488, 5.638, 9.934], [3.466, 7.756, 10.12], [3.004, 0.361, 10.344], [3.528, 3.994, 8.628], [0.249, 6.029, 7.032], [0.872, 3.235, 3.628], [1.573, 3.009, 1.383], [5.198, 8.488, 2.691], [2.673, 6.632, 2.368], [7.492, 7.154, 6.262], [10.665, 7.99, 6.891], [3.381, 10.741, 0.795], [6.848, 9.705, 3.716], [6.247, 1.804, 5.623], [3.001, 8.346, 0.746], [7.803, 9.402, 5.747], [1.063, 1.096, 9.309], [4.623, 6.505, 3.711], [1.845, 6.304, 5.405], [6.235, 4.146, 5.331], [10.096, 4.469, 6.651], [5.681, 7.066, 10.281], [6.732, 0.431, 3.821], [3.208, 10.703, 7.099], [0.252, 10.795, 5.005], [8.78, 7.358, 8.167], [0.974, 11.214, 7.143], [5.656, 10.669, 0.245], [10.024, 9.284, 5.072], [5.896, 4.676, 3.059], [10.869, 7.204, 2.939], [6.24, 8.437, 0.608], [11.194, 9.681, 8.321], [2.688, 4.967, 0.655], [1.537, 9.216, 3.774], [7.128, 4.003, 9.038], [3.94, 7.11, 5.902], [8.976, 0.822, 2.178], [4.248, 2.394, 10.234], [2.526, 2.72, 6.985]]}}, "run_times": ["melt and quenches on learned NEPs in LAMMPS, and an anneal on PET-MAD-S 1.6, 6 runs (100 atoms): 3,446 to 3,553 s each on 4 vCPUs (AMD EPYC).", "r²SCAN+rVV10 relaxation in VASP, 6 runs (100 atoms): 480 to 857 s each on 16 vCPUs (AMD EPYC, Intel Xeon).", "r²SCAN response to a field in VASP, with no result, 2 runs: 76 to 90 s each on 16 vCPUs (AMD EPYC).", "r²SCAN+rVV10 elastic constants in VASP, 6 runs (100 atoms): 993 to 1,242 s each on 16 vCPUs (AMD EPYC).", "HSE06 levels in VASP, 4 runs (100 atoms): 100 to 196 s each on 16 vCPUs (AMD EPYC, Intel Xeon).", "r²SCAN optical spectrum in VASP, 4 runs (100 atoms): 436 to 765 s each on 16 vCPUs (AMD EPYC, Intel Xeon).", "r²SCAN response to a field in VASP, 2 runs (100 atoms): 2,138 to 3,204 s each on 16 vCPUs (AMD EPYC).", "r²SCAN+rVV10 force constants in VASP, 2 runs (100 atoms): 914 to 936 s each on 16 vCPUs (AMD EPYC)."]}